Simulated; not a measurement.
{"formula": "LiPoO2Br", "space_group": "P2_1/m", "property": "refractive index and optical absorption", "method": {"name": "r²SCAN by independent particles, moved to HSE06's gap, without excitons, local fields, phonons or spin–orbit coupling", "program": "dft", "known_error": "In our tests on 54 crystals with direct gaps over 1.2 eV, it missed the refractive index measured below the gap by 3% on average, while Abbe numbers were about a quarter too high, and absorption near the edge was often only half the measured."}, "notes": ["If p, d or f levels of Po form a band edge, spin–orbit coupling mixes them, which can shrink the spread between polarisations.", "The onsets share the error of HSE06's gap. We have no test against measurement on compounds of Po or At, and in our tests on 56 of Tl, Pb or Bi, HSE06 without spin–orbit coupling missed the measured gap by 0.5 eV on average, and was usually too wide.", "Coordinates of k are in the reciprocal axes of the conventional cell.", "The remaining notes are on the crystal's structure and ground state.", "Nearly all the compounds of Po from which the hull is built are copies of like elements' compounds, so a missing competing phase is likelier than usual.", "Without spin–orbit coupling, the gap in r²SCAN of a compound of Pb, Bi or Po can be far wider than the real one, as it is in PbTe and Bi₂Te₃.", "With spin–orbit coupling a gap in r²SCAN is usually too narrow, so it needn't be nearer the real one than the gap without."], "caution": "Some of these results are doubtful; see the notes after them.", "structure": {"cell": {"a": 6.346, "b": 4.103, "c": 7.192, "beta": 89.46}, "sites": [["Li", "2e", 0.0676, 0.25, 0.3847], ["Po", "2e", 0.19, 0.25, 0.8767], ["O", "2e", 0.0254, 0.25, 0.6485], ["O", "2e", 0.9352, 0.25, 0.0838], ["Br", "2e", 0.4725, 0.25, 0.2684]], "relaxed_in": "r²SCAN", "starting_structure": "a guess, made by putting other elements into another crystal's structure, with its cell estimated from like compounds, by learned potentials and a fit to DFT's volumes"}, "values": {"refractive_index_at_long_wavelengths": 2.12, "electronic_permittivity": 4.49, "refractive_index_at_589_nm": 2.2, "refractive_index_at_589_nm_by_polarisation": {"at 36° from c": 2.13, "at 36° from a": 2.23, "along b": 2.24}, "birefringence_at_long_wavelengths": 0.094, "birefringence_at_589_nm": 0.114, "abbe_number": 19, "onset_of_direct_absorption_at_1_per_μm_eV": 4.38, "onset_above_band_gap_eV": 0.14, "onset_of_direct_absorption_at_10_per_μm_eV": 4.51, "direct_absorption_at_589_nm_per_μm": 0, "efficiency_of_an_ideal_solar_cell_0.5_μm_thick_by_direct_absorption_percent": 0.0}, "ground_state": {"method": "r²SCAN", "program": "dft", "energy_above_hull_meV_per_atom": 0, "magnetic_order": "none"}, "notes_on_the_results": {"notes": ["Every transition is moved up by 0.60 eV, which makes the least direct gap 4.38 eV, as in HSE06. The band gap in HSE06 is 4.23 eV, and without phonons nothing is absorbed between the two.", "The transition across r²SCAN's least direct gap, at a point near k = (0, 0.32, 0.17), is allowed: its Kane energy 2|p|²/m is 1.17 eV, as a mean over polarisations.", "Some polarisation reaches 1 per μm at 4.38 eV, and at 4.52 eV all of them do, a spread of 0.14 eV. The first polarisation lies along b and the last at 31° from c, 90° apart.", "Up to 11 eV, the mean ε₂, smoothed by 0.1 eV, has a peak of 8.8 at 5.8 eV.", "Spin–orbit coupling, which is left out, narrows the least direct gap by 0.67 eV, and may move the onsets by as much."]}, "run_times": {"this_property": ["HSE06 single point with band energies (10 atoms, 45 k-points, bands at 11 k-points): 31 s on 16 vCPUs (Intel Xeon).", "r²SCAN single point with independent-particle optics, 2 runs (10 atoms, 90 k-points): 20 s (1 k-point for the optics, 21 empty bands) and 4.1 min (38 empty bands, k·p interpolation between the k-points) on 4 vCPUs (Intel Xeon).", "Together these used 26 vCPU-minutes."]}}